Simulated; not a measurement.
{"formula": "MgCdTi2O6", "space_group": "R3", "property": "effective masses", "method": {"name": "r²SCAN without spin–orbit coupling or phonons, as the bare bands' conductivity masses, averaged over each edge's carriers at 300 K", "program": "The DFT code and BoltzTraP2 26.3.1"}, "notes": ["A carrier's mass is the harmonic mean over directions.", "The distance to the next band is the least at one k-point, among the states within 0.1 eV of the edge.", "Coordinates of k are in the reciprocal axes of the conventional cell.", "The remaining notes are on the crystal's structure and ground state.", "In a wide-gap oxide of Ti, V, Nb, Ta, Mo or W, the gap in r²SCAN is typically 0 to 15% below the measured edge of absorption, by our tests."], "caution": "Some of these results are doubtful; see the notes after them.", "values": {"electron_mass_mₑ": 3.8, "electron_masses_by_direction_mₑ": {"in the ab plane": 3.1, "along c": 6.9}, "electron_density_of_states_mass_mₑ": 12, "effective_density_of_conduction_states_at_300_K_per_cm3": 1.1e+21, "conduction_bottom_at": "near k = (0.08, 0.38, 0.46)", "distance_to_the_next_conduction_band_eV": 0.14, "hole_mass_mₑ": 2.0, "hole_masses_by_direction_mₑ": {"in the ab plane": 2.5, "along c": 1.4}, "hole_density_of_states_mass_mₑ": 2.9, "effective_density_of_valence_states_at_300_K_per_cm3": 1.2e+20, "valence_top_at": "near k = (0, 0, 0.46)", "distance_to_the_next_valence_band_eV": 0.03}, "structure": {"cell": {"a": 5.163, "c": 14.255}, "sites": [["Mg", "3a", 0, 0, 0], ["Cd", "3a", 0, 0, 0.2787], ["Ti", "3a", 0, 0, 0.4959], ["Ti", "3a", 0, 0, 0.7899], ["O", "9b", 0.0108, 0.3579, 0.0694], ["O", "9b", 0.0724, 0.7228, 0.5575]], "relaxed_in": "r²SCAN", "starting_structure": "a calculated one, made by putting other elements into a structure from the Materials Project or the Crystallography Open Database and relaxing it with the learned potential PET-OMat"}, "ground_state": {"method": "r²SCAN", "program": "dft", "energy_above_hull_meV_per_atom": 10, "magnetic_order": "none"}, "notes_on_the_results": {"on_the_method": {"known_error": "We have no test on bands as narrow as its electrons', whose masses depend strongly on the functional, and whose real carriers often hop as small polarons, while in our tests the holes' masses of nine semiconductors were 13% off HSE06's."}}, "run_times": {"this_property": ["r²SCAN single point with band energies, 2 runs (10 atoms, 98 k-points): 7 s (bands at 2 k-points) and 16 s (bands at 78 k-points) on 4 vCPUs (Intel Xeon).", "r²SCAN single point with band energies, 4 runs (10 atoms, 98 k-points): from 9 s (bands at 292 k-points) to 14 s (bands at 320 k-points) on 16 vCPUs (Intel Xeon), summing to 44 s.", "BoltzTraP2, band interpolation and Boltzmann transport (10 atoms, 5 bands, 591 irreducible k-points): 9 s on 4 vCPUs (Intel Xeon).", "Together these used 14 vCPU-minutes."]}}